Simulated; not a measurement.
{"formula": "RbNaMgCl4", "space_group": "P2_1/m", "property": "relaxed structure and formation energy", "method": {"name": "r²SCAN+rVV10", "program": "dft"}, "notes": ["A learned potential took the relaxation's first steps, and DFT finished it. No distortion of lower symmetry was looked for, except any that an order of spins or orbitals brings, so the crystal may be unstable against one.", "The hull is built from a list of measured and predicted phases of these elements, in the same method. Most of those were relaxed by a learned potential and then loosely by DFT, which in a few left the potential's cell as it was.", "A label such as Cl1 counts that element's sites, in the structure's order.", "The formation energy is relative to bcc Rb, bcc Na, hcp Mg and Cl₂ molecules.", "Our list of phases has no other structure of this formula, so none was compared.", "The gap of a halide in r²SCAN+rVV10 is typically 25 to 35% too narrow, by our tests."], "values": {"formation_energy_eV_per_atom": -2.18, "energy_above_hull_meV_per_atom": 82, "cohesive_energy_eV_per_atom": 3.47, "band_gap_eV": 5.56, "gap_is_direct": false, "least_direct_gap_eV": 5.58, "density_g_per_cm3": 2.34, "volume_Å3_per_atom": 27.78, "magnetic_order": "none", "dimensions_of_bonding": 3, "is_polar": false, "nearest_neighbours_Å": {"Mg–Cl": 2.3, "Na–Cl": 2.77, "Rb–Cl": 3.14}, "neighbours": {"Rb": "8 Cl at 3.14 to 3.68 Å [1 more Cl at 4.31 Å]", "Na": "6 Cl at 2.77 to 3.04 Å [NaCl₆ trigonal prism]", "Mg": "4 Cl (1 at 2.30, 1 at 2.32 and 2 at 2.34 Å) [MgCl₄ tetrahedron, angles 97 to 114°]", "Cl1": "1 Mg at 2.32 Å, 1 Na at 3.04 Å and 3 Rb (1 at 3.23 and 2 at 3.68 Å)", "Cl2": "1 Mg at 2.30 Å, 1 Na at 2.77 Å and 1 Rb at 3.14 Å", "Cl3": "1 Mg at 2.34 Å, 2 Na at 2.89 and 2.91 Å and 2 Rb at 3.39 and 3.42 Å"}, "shortest_distances_of_other_pairs_Å": {"Na–Mg": 3.49, "Rb–Mg": 3.92}, "lowest_mixture_of_other_formulas": [{"formula": "RbMgCl3", "space_group": "P6_3/mmc", "share_of_atoms": 0.714, "formation_energy_eV_per_atom": -2.307, "structure_is_from": "the Materials Project"}, {"formula": "NaCl", "space_group": "Fm-3m", "share_of_atoms": 0.286, "formation_energy_eV_per_atom": -2.147, "structure_is_from": "the Materials Project"}], "energy_above_that_mixture_meV_per_atom": 82}, "structure": {"cell": {"a": 6.78, "b": 6.941, "c": 8.651, "beta": 107.24}, "sites": [["Rb", "2e", 0.2562, 0.25, 0.4467], ["Na", "2e", 0.2865, 0.25, 0.9474], ["Mg", "2e", 0.7383, 0.25, 0.8323], ["Cl", "2e", 0.9197, 0.25, 0.6436], ["Cl", "2e", 0.9682, 0.25, 0.0877], ["Cl", "4f", 0.5004, 0.4981, 0.2154]], "relaxed_in": "r²SCAN+rVV10", "before_relaxation": {"source": "a calculated one from the Alexandria database", "space_group": "P2_1/m", "cell": {"a": 7.059, "b": 7.21, "c": 8.834, "beta": 106.98}, "sites": [["Rb", "2e", 0.2487, 0.25, 0.4455], ["Na", "2e", 0.294, 0.25, 0.9501], ["Mg", "2e", 0.7503, 0.25, 0.8324], ["Cl", "2e", 0.9356, 0.25, 0.6526], ["Cl", "2e", 0.9762, 0.25, 0.0833], ["Cl", "4f", 0.4826, 0.5056, 0.2134]]}}, "notes_on_the_results": {"notes": ["Through its 6 Cl, Na shares edges with 2 Na and 2 Mg, and corners with 2 Mg. Through its 4 Cl, Mg shares edges with 2 Na, and corners with 2 Na. That count leaves out Rb.", "No moments survive from a start with parallel spins.", "The band gap is indirect, from the zone-boundary point k = (0.5, 0, −0.5) to Γ. The least direct gap lies at Γ. Here k is in the reciprocal axes of the conventional cell."], "on_the_method": {"known_error": "On compounds with a large volume per atom in our tests, it missed measured formation enthalpies by 0.06 eV per atom and volumes by 1.7% on average. Its competing phases and elements may have used any of our builds. Put on one zero, their energies agreed within 0.13 meV per atom in nine of ten, but about one magnetic run in fifty ended in another state."}}, "run_times": {"relaxation_and_ground_state": ["The learned potential PET-MAD, first guess at the structure, which DFT may not use (14 atoms): 11 s on 4 vCPUs (Intel Xeon).", "r²SCAN+rVV10 single point (14 atoms, 24 k-points, spin-polarised): 19 s on 4 vCPUs (Intel Xeon).", "r²SCAN+rVV10 single point (14 atoms, 96 k-points): 14 s on 16 vCPUs (Intel Xeon).", "r²SCAN+rVV10 relaxation (14 atoms, 24 k-points, 6 steps): 12 s on 16 vCPUs (Intel Xeon).", "r²SCAN+rVV10 single point with band energies, 2 runs (14 atoms, 24 k-points): 15 s (bands at 84 k-points) and 16 s (bands at 21 k-points) on 16 vCPUs (Intel Xeon).", "Together these used 17 vCPU-minutes."]}}